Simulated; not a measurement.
{"subject": "Segregation of Si to the coincidence interface of Ru(0001) with Ti-terminated TiN(111)", "series": ["Guests at the coincidence interface of Ru(0001) with Ti-terminated TiN(111), in which the guest changes", "Si at the interfaces of Ru (hcp), in which the other material or the faces that meet changes"], "method": "Plane-wave PAW r²SCAN, at a cutoff of 510 eV, with no spin–orbit coupling, zero-point energy or entropy. The periodic cell has 187 sites and one guest for every 1.01 nm² of the interface, 10.8 Å from its images. Its size is fixed, and its second interface, whose atoms are held, is 12.9 Å away across the Ru. The learned potential PET-MAD proposed forms at the interface from 72 starts. r²SCAN relaxed 7 of those forms, mostly the likeliest to be lowest. The perfect crystal, in a cell of 96 sites, was searched likewise. The starts had the guest both on sites and in holes, and an atom that it replaces goes to the perfect crystal. A guest beside a vacancy wasn't tried, and a large one may lie lower there. Nor was it tried on the sites of the TiN or inside that, where it may lie lower. Relaxations ran to 0.015 eV/Å, looser than the program's default, on 4 k-points with a Gaussian smearing of 0.25 eV. Each energy is a single point on 25 k-points, at a smearing of 0.15 eV, with a search for lower electronic states, extrapolated to no smearing. In those the program solves a few k-points and interpolates to the rest, which isn't its default, and the search's trials take a coarser mesh. The other cells' meshes are about as dense. The other methods are such single points on r²SCAN's lowest structures, scaled to their own volume of Ru: PBEsol (480 eV, lengths × 0.9954) and RPBE (480 eV, lengths × 1.0116). Neighbours are an element's atoms up to 1.25 times as far as its nearest. A segregation energy is a form's energy less that of the guest's lowest form in the perfect crystal, so a negative one means that the interface binds it. Whether the guest would dissolve or precipitate isn't tested.", "known_errors": "In our tests on 6 cases at interfaces, twice the area moved the lowest segregation energy by 0.04 eV on average (8% of the mean size, and at most 0.11 eV), and the change in the work of separation by 0.07 eV on average (8% of the mean size, and at most 0.18 eV). Harder searches on other potentials found a form over 0.05 eV lower, in the bulk or at the interface, in none of 20 random cases, and on the faces in 4 of 20. None of those tests had a compound wire or SiO2. ", "lab_check": "Too few measurements could be compared to pass or fail our segregation energies at interfaces. Against the only one, a loosely measured enthalpy at Al's interface with Al₂O₃, r²SCAN bound the guest too weakly, by 57% of the measured size.", "clean_interface": {"method": "r²SCAN", "surface_cells_of_wire_and_partner": [16, 13], "angle_between_their_shortest_lattice_vectors_deg": 13.9, "wire_strain_percent": 0, "partner_principal_strains_percent": [0.3, 0.3], "wire_thickness_A": 12.9, "partner_thickness_A": 9.5, "wire_atoms_in_a_full_layer": 16, "wire_atoms_added_at_the_interface": 0, "wires_outer_layers": [{"atoms": 16, "spacing_from_the_partners_first_layer_A": 2.24}], "pairs_across_the_interface": {"Ru-N": {"shortest_A": 3.45}, "Ru-Ti": {"shortest_A": 2.41, "within_3.67_A": {"pairs_per_nm2": 53.3, "mean_A": 2.99}}}, "work_of_separation_J_m2": 5.19, "work_of_parting_one_layer_within_the_wire_J_m2": 4.95, "found_by": "learned potentials' searches over translations and the number of the wire's atoms, with the lowest forms relaxed in r²SCAN. The orientation and termination were chosen, and the interface was kept sharp."}, "in_the_perfect_crystal": [{"form": "in place of Ru", "r²SCAN": {"site_without_the_guest": {"neighbours": "12 Ru at a mean 2.67 Å", "Voronoi_volume_A3": 13.5}, "guest_to_neighbours_A": {"Ru": [2.64, 2.64, 2.64, 2.64, 2.64, 2.64, 2.71, 2.71, 2.71, 2.71, 2.71, 2.71]}, "guest_Voronoi_volume_A3": 13.5, "largest_move_of_the_host_A": 0.02, "guest_Bader_charge_e": 0.35, "guest_Hirshfeld_moment_muB": 0.0}, "PBEsol": {"guest_Hirshfeld_moment_muB": 0.0}, "RPBE": {"guest_Hirshfeld_moment_muB": 0.0}}], "at_the_interface": [{"form": "in place of Ru, 1.2 Å from the plane", "such_places_per_nm2": 2.96, "r²SCAN": {"site_without_the_guest": {"neighbours": "1 Ti at a mean 2.41 Å and 9 Ru at a mean 2.66 Å", "Voronoi_volume_A3": 14.1}, "guest_to_neighbours_A": {"Ru": [2.43, 2.45, 2.5, 2.61, 2.67, 2.69, 2.7, 2.72, 2.79], "Ti": [2.55]}, "guest_Voronoi_volume_A3": 13.6, "largest_move_of_the_host_A": 0.1, "guest_Bader_charge_e": 0.12, "guest_Hirshfeld_moment_muB": 0.0, "segregation_energy_eV": -0.61}, "PBEsol": {"guest_Hirshfeld_moment_muB": 0.0}, "RPBE": {"guest_Hirshfeld_moment_muB": 0.0}}, {"form": "in place of Ru, 1.1 Å from the plane", "such_places_per_nm2": 2.96, "r²SCAN": {"site_without_the_guest": {"neighbours": "9 Ru at a mean 2.70 Å, 3 Ti at a mean 2.80 Å and 3 N at a mean 3.81 Å", "Voronoi_volume_A3": 14.2}, "guest_to_neighbours_A": {"Ru": [2.57, 2.6, 2.63, 2.67, 2.68, 2.75, 2.75, 2.75, 2.87], "Ti": [2.76, 2.76, 3.02]}, "guest_Voronoi_volume_A3": 14.3, "largest_move_of_the_host_A": 0.07, "guest_Bader_charge_e": -0.17, "guest_Hirshfeld_moment_muB": 0.0, "segregation_energy_eV": -0.48}}, {"form": "in place of Ru, 1.1 Å from the plane (the roomiest site)", "such_places_per_nm2": 2.96, "r²SCAN": {"site_without_the_guest": {"neighbours": "2 Ti at a mean 2.71 Å, 9 Ru at a mean 2.69 Å and 3 N at a mean 3.95 Å", "Voronoi_volume_A3": 14.3}, "guest_to_neighbours_A": {"Ru": [2.5, 2.58, 2.58, 2.6, 2.63, 2.7, 2.73, 2.8, 2.83], "Ti": [2.69, 2.93, 3.34]}, "guest_Voronoi_volume_A3": 14.2, "largest_move_of_the_host_A": 0.1, "guest_Bader_charge_e": -0.03, "guest_Hirshfeld_moment_muB": 0.0, "segregation_energy_eV": -0.41}}, {"form": "in place of Ru, 1.1 Å from the plane", "such_places_per_nm2": 2.96, "r²SCAN": {"site_without_the_guest": {"neighbours": "1 Ti at a mean 2.45 Å and 9 Ru at a mean 2.70 Å", "Voronoi_volume_A3": 14.2}, "guest_to_neighbours_A": {"Ru": [2.47, 2.58, 2.6, 2.62, 2.69, 2.71, 2.75, 2.76, 2.94], "Ti": [2.62, 3.1, 3.13]}, "guest_Voronoi_volume_A3": 14.3, "largest_move_of_the_host_A": 0.14, "guest_Bader_charge_e": -0.05, "guest_Hirshfeld_moment_muB": 0.0, "segregation_energy_eV": -0.4}}, {"form": "in place of Ru, 1.1 Å from the plane", "such_places_per_nm2": 0.99, "r²SCAN": {"site_without_the_guest": {"neighbours": "9 Ru at a mean 2.67 Å, 3 Ti at a mean 2.83 Å and 1 N at a mean 3.45 Å", "Voronoi_volume_A3": 14.0}, "guest_to_neighbours_A": {"Ru": [2.59, 2.59, 2.59, 2.59, 2.6, 2.6, 2.81, 2.82, 2.82], "Ti": [2.85, 2.86, 2.86], "N": [3.5]}, "guest_Voronoi_volume_A3": 14.0, "largest_move_of_the_host_A": 0.1, "guest_Bader_charge_e": -0.05, "guest_Hirshfeld_moment_muB": 0.0, "segregation_energy_eV": -0.39}}, {"form": "in place of Ru, 1.1 Å from the plane", "such_places_per_nm2": 2.96, "r²SCAN": {"site_without_the_guest": {"neighbours": "2 Ti at a mean 2.71 Å, 9 Ru at a mean 2.69 Å and 3 N at a mean 3.97 Å", "Voronoi_volume_A3": 14.2}, "guest_to_neighbours_A": {"Ru": [2.53, 2.54, 2.58, 2.63, 2.64, 2.65, 2.74, 2.81, 2.86], "Ti": [2.68, 2.96]}, "guest_Voronoi_volume_A3": 14.2, "largest_move_of_the_host_A": 0.11, "guest_Bader_charge_e": -0.01, "guest_Hirshfeld_moment_muB": 0.0, "segregation_energy_eV": -0.39}}, {"form": "in place of Ru, 3.3 Å from the plane (the tightest site)", "such_places_per_nm2": 2.96, "r²SCAN": {"site_without_the_guest": {"neighbours": "12 Ru at a mean 2.66 Å", "Voronoi_volume_A3": 13.3}, "guest_to_neighbours_A": {"Ru": [2.54, 2.55, 2.56, 2.62, 2.64, 2.67, 2.67, 2.68, 2.7, 2.75, 2.77, 2.77]}, "guest_Voronoi_volume_A3": 13.2, "largest_move_of_the_host_A": 0.13, "guest_Bader_charge_e": 0.41, "guest_Hirshfeld_moment_muB": 0.0, "segregation_energy_eV": -0.2}}], "lowest_form": {"segregation_energy_eV": {"r²SCAN": -0.61, "PBEsol": -0.63, "RPBE": -0.59}, "agreement": "The methods agree on the sign. In r²SCAN, PBEsol and RPBE the interface binds the guest. They span 0.04 eV, or 6% of the largest."}, "cohesion": {"method": "The cell is parted between its two materials by 13 Å of vacuum, with a dipole correction, and relaxed. The change in the work of separation is the guest's energy on the faces less that in its lowest form at the interface (Rice and Wang's measure), so a positive one strengthens it and a negative one embrittles it. This is ideal brittle parting, with no plasticity, and it matters only as far as the guest gathers there. r²SCAN relaxed 3 of the potential's forms on the faces. The two materials stay joined at the cell's second interface.", "lab_check": "This sort missed its lab check, of the sign of a guest's effect on adhesion. With the guest in the lowest form that counted on either face, r²SCAN (in some cases r²SCAN+rVV10) had the right sign in 12 of 13 cases where it lowers a measured adhesion, and in 6 of 11 where it raises one (3 of 11 before we found values on oxides' faces unsound, and stopped counting them). With the guest kept on the wire's face those were 9 of 13 and 9 of 11. Most of the measurements are loose, and a bare face can be far more reactive than a real one.", "doubts": ["Some of these results are doubtful; see the notes after them."], "with_the_guest_on_the_face_of_the_wire": {"form": "in place of Ru, in the outermost plane of the face of Ru", "r²SCAN": {"site_without_the_guest": {"neighbours": "9 Ru at a mean 2.66 Å"}, "guest_to_neighbours_A": {"Ru": [2.58, 2.58, 2.58, 2.71, 2.71, 2.72, 2.72, 2.72, 2.72]}, "largest_move_of_the_host_A": 0.04, "guest_Bader_charge_e": 0.19, "guest_Hirshfeld_moment_muB": 0.0, "change_in_work_function_eV": -0.04, "segregation_energy_eV": -1.16}, "PBEsol": {"guest_Hirshfeld_moment_muB": 0.0}, "RPBE": {"guest_Hirshfeld_moment_muB": 0.0}, "change_in_work_of_separation_eV_per_guest": {"r²SCAN": -0.55, "PBEsol": -0.54, "RPBE": -0.47}, "at_this_coverage": {"r²SCAN": {"J_m2": -0.09, "percent_of_the_clean_work": -1.7}}, "agreement": "The methods agree on the sign. In r²SCAN, PBEsol and RPBE it lowers the work of separation of the interface. They span 0.08 eV, or 15% of the largest."}, "with_the_guest_on_the_face_of_the_other_material": {"form": "added, 1.9 Å beyond the outermost plane of the face of TiN", "r²SCAN": {"guest_to_neighbours_A": {"Ti": [2.52, 2.52, 2.52], "N": [3.46, 3.46, 3.47]}, "largest_move_of_the_host_A": 0.03, "guest_Bader_charge_e": -1.16, "guest_Hirshfeld_moment_muB": 0.06, "change_in_work_function_eV": 0.16, "segregation_energy_eV": 0.08}, "PBEsol": {"guest_Hirshfeld_moment_muB": 0.01}, "RPBE": {"guest_Hirshfeld_moment_muB": 0.04}, "change_in_work_of_separation_eV_per_guest": {"r²SCAN": 0.68, "PBEsol": 0.74, "RPBE": 0.57}, "at_this_coverage": {"r²SCAN": {"J_m2": 0.11, "percent_of_the_clean_work": 2.1}}, "agreement": "The methods agree on the sign. In r²SCAN, PBEsol and RPBE it raises the work of this parting, which isn't the easiest. They span 0.17 eV, or 23% of the largest."}, "notes_on_the_results": {"doubts": ["In r²SCAN, PBEsol and RPBE, on the faces, the cell without the guest is magnetic, and the guest can change its moments.", "The clean Ru parts more easily within itself, so this isn't where the joint would break, and its own atoms may also gain by staying on the other face."]}}, "structure": {"about": "The lowest form at the interface, relaxed in r²SCAN, in Å, from the guest outwards. The interface is normal to z.", "cell": [[10.817, 0.0, 0.0], [-5.409, 9.368, 0.0], [5.409, -3.123, 22.366]], "atoms": "Si 0.00 0.00 0.00; Ru 0.04 1.55 -1.88; Ru -1.33 -0.84 -1.87; Ru 1.38 -0.85 -1.90; Ti 0.14 -0.47 2.50; Ru -2.58 -0.03 0.37; Ru 1.45 2.23 0.28; Ru -1.24 2.37 0.35; Ru 1.26 -2.36 0.33; Ru 2.70 -0.13 0.25; Ru -1.39 -2.40 0.33; Ru -2.64 1.53 -1.79; Ru 2.76 1.48 -1.84; Ru 0.01 -3.19 -1.80; Ti -2.02 1.74 2.57; Ti 0.87 2.54 2.59; N -0.31 1.24 3.68; Ru 0.02 -0.04 -3.95; Ti -2.79 -1.16 2.58; Ti 3.11 0.40 2.56; N -1.11 -1.62 3.71; N 1.82 -0.87 3.68; Ti -0.67 -3.33 2.54; Ti 2.26 -2.57 2.54; Ru -4.00 -0.82 -1.80; Ru 1.40 3.83 -1.82; Ru -1.32 3.87 -1.81; Ru -2.67 -3.19 -1.81; Ru 2.70 -3.16 -1.81; Ru 4.09 -0.84 -1.83; Ru -3.96 2.29 0.36; Ru 4.12 2.18 0.34; Ru 4.08 -2.41 0.32; Ru -2.68 -0.02 -3.94; Ru -1.34 2.32 -3.95; Ru 1.40 2.31 -3.96; Ru -1.32 -2.40 -3.95; Ru 2.75 -0.04 -3.96; Ru 1.37 -2.41 -3.95; N 2.60 2.04 3.71; N -3.22 0.53 3.75; Ti 1.37 0.79 4.89; Ti -1.53 0.07 4.92; Ru 2.74 4.59 0.33; Ti 0.56 -2.08 4.91; N 0.99 -3.77 3.72; Ru 2.71 -4.69 0.35; Ru 5.45 -0.13 0.33; Ti -4.85 1.07 2.54; N -2.38 3.42 3.73; Ti 3.87 3.24 2.55; Ti -0.71 2.95 4.93; Ru -5.35 1.50 -1.80; Ru -4.02 3.85 -1.78; N 4.72 -0.16 3.74; Ti 5.15 -1.84 2.59; Ru -4.01 2.30 -3.92; Ru 0.04 4.65 -3.92; Ru -4.03 -2.38 -3.92; N -1.96 -4.46 3.74; Ti -2.36 -2.80 4.94; Ru 4.09 -2.39 -3.92; N 0.13 -0.42 6.15; Ti 3.46 -1.37 4.92; Ti -4.04 3.92 2.56; N 3.90 -3.05 3.74; Ru 0.03 1.55 -6.07; Ru 1.38 -0.82 -6.08; Ru -1.34 -0.81 -6.10; Ti -3.64 2.22 4.94; Ti 2.21 3.68 4.93; Ru 5.44 -3.17 -1.80; Ru -2.68 4.64 -3.92; Ru -5.37 -0.05 -3.92; N -1.96 1.74 6.17; N 0.96 2.46 6.16; Ti 4.29 1.52 4.93; Ru -2.68 1.53 -6.10; Ru 2.75 1.53 -6.07; Ti 4.25 -4.73 2.54; Ru 0.02 -3.16 -6.09; N 3.04 0.31 6.15; N -2.78 -1.14 6.19; Ti -0.29 -4.96 4.94; N -5.30 2.73 3.72; N -0.69 -3.29 6.18; Ti 2.64 -4.26 4.93; N 2.22 -2.58 6.16; Ru -5.40 4.58 0.35; Ru 6.79 -2.40 0.32; Ru 5.52 -4.72 0.32; Ru -1.32 3.88 -6.10; Ru -4.03 -0.82 -6.10; Ru 1.40 3.89 -6.09; Ru -2.68 -3.15 -6.10; Ru 4.10 -0.83 -6.09; Ru 2.74 -3.16 -6.10; Ti -0.29 1.25 7.41; Ti -1.11 -1.62 7.42; Ti 1.81 -0.90 7.41; N -4.87 1.03 6.18; Ru -6.72 3.82 -1.81; N 3.87 3.20 6.17; Ti 6.36 -0.66 4.94; Ti -3.21 0.54 7.42; Ru -6.71 2.29 -3.92; N 6.78 -2.33 3.77; Ti 2.62 1.99 7.41; Ru -5.37 4.64 -3.92; Ru 0.01 0.00 -8.15; Ti 5.54 -3.54 4.94; N 5.12 -1.86 6.19; Ru -5.37 1.52 -6.09; Ru -4.03 3.87 -6.10; N 1.38 -5.46 6.17; Ti 0.98 -3.78 7.41; Ti -2.36 3.40 7.41; Ru 1.41 2.33 -8.16; Ru 2.73 -0.05 -8.16; Ti 7.19 -3.99 2.58; Ru -1.32 2.33 -8.20; Ru 1.37 -2.36 -8.20; Ru -1.33 -2.34 -8.21; Ru -2.70 -0.01 -8.21; N 1.38 0.77 8.58; N 5.93 -5.19 3.75; N -1.53 0.07 8.61; Ru 5.45 -3.16 -6.10; Ti 4.70 -0.18 7.42; N 0.57 -2.09 8.60; N 4.29 -4.75 6.18; Ti 3.88 -3.08 7.42; N -0.69 2.91 8.60; N 3.44 -1.40 8.61; N -2.35 -2.79 8.65; Ru 0.06 4.66 -8.21; Ru -4.04 2.32 -8.22; Ru -4.03 -2.36 -8.24; Ru 4.09 -2.39 -8.21; Ti -5.29 2.71 7.41; N -3.64 2.21 8.63; N 4.26 1.50 8.60; Ti 0.14 -0.40 9.76; Ru -2.66 4.66 -8.22; Ru -5.40 -0.04 -8.21; Ru -6.72 3.87 -6.09; N -0.27 -4.97 8.63; N 2.64 -4.30 8.63; Ru -8.07 4.64 -3.92; Ti 0.98 2.43 9.76; Ti -1.97 1.77 9.81; Ti 3.01 0.29 9.76; Ti -2.80 -1.04 9.78; N 7.21 -4.01 6.19; Ti 6.79 -2.35 7.45; Ti -0.66 -3.28 9.80; Ru 1.31 -0.77 -10.25; Ru 0.07 1.60 -10.25; Ti 2.19 -2.63 9.81; Ru -1.35 -0.68 -10.35; Ru 2.75 1.49 -10.25; N 6.33 -0.67 8.65; Ru -2.67 1.63 -10.35; Ru 0.02 -3.10 -10.36; Ru -6.72 2.31 -8.19; Ti 5.96 -5.23 7.42; Ru -5.38 4.68 -8.22; N 5.57 -3.59 8.65; Ti 3.92 3.18 9.81; Ru 4.00 -0.87 -10.35; Ru -1.30 3.89 -10.36; Ru 2.67 -3.16 -10.35; Ru -2.66 -3.09 -10.37; Ru 1.49 3.87 -10.35; Ru -4.07 -0.79 -10.37; Ti 5.05 -1.94 9.78; Ti 1.38 -5.47 9.79; Ti 5.91 1.03 9.80; Ti 4.30 -4.80 9.80; Ru -4.03 3.90 -10.34; Ru -5.40 1.53 -10.36; Ru 5.46 -3.17 -10.37; Ti 8.88 -4.50 7.42; Ru -8.06 4.68 -8.21; N 7.64 -5.72 8.61; Ti 7.31 -4.06 9.78; Ru -6.67 3.85 -10.35"}, "run_times": ["relaxations with the learned potential PET-MAD, which propose the guest's sites, 3 runs (96 to 187 atoms): 144 to 288 s each on 16 vCPUs (AMD EPYC).", "r²SCAN relaxation, 4 runs (96 to 187 atoms): 80 to 395 s each on 8 vCPUs (AMD EPYC).", "r²SCAN single point, with a search for lower electronic states, in the DFT code, 2 runs (96 atoms): 664 to 1,075 s each on 8 vCPUs (AMD EPYC, Intel Xeon).", "PBEsol stresses of the perfect crystal, for its lattice, in the DFT code (2 atoms): 13 s on 16 vCPUs (AMD EPYC).", "PBEsol single point, with a search for lower electronic states, in the DFT code, 2 runs (96 atoms): 349 to 578 s each on 8 vCPUs (AMD EPYC).", "RPBE stresses of the perfect crystal, for its lattice, in the DFT code (2 atoms): 13 s on 16 vCPUs (AMD EPYC).", "RPBE single point, with a search for lower electronic states, in the DFT code, 2 runs (96 atoms): 588 to 699 s each on 8 vCPUs (AMD EPYC, Intel Xeon).", "r²SCAN relaxation, 8 runs (187 atoms): 238 to 420 s each on 16 vCPUs (AMD EPYC, Intel Xeon).", "r²SCAN single point, with a search for lower electronic states, in the DFT code, 4 runs (187 atoms): 74 to 123 s each on one H200.", "r²SCAN single point, with a search for lower electronic states, in the DFT code, 6 runs (187 atoms): 1,314 to 2,548 s each on 16 vCPUs (AMD EPYC, Intel Xeon).", "r²SCAN single point, with a search for lower electronic states, in the DFT code, in which at least one calculation stopped for want of memory (187 atoms): 2,194 s on 16 vCPUs (AMD EPYC).", "PBEsol single point, with a search for lower electronic states, in the DFT code, 3 runs (187 atoms): 42 to 73 s each on one H200.", "RPBE single point, with a search for lower electronic states, in the DFT code, 2 runs (187 atoms): 39 to 42 s each on one H200.", "RPBE single point, with a search for lower electronic states, in the DFT code, 2 runs (187 atoms): 42 to 76 s each on one H100.", "r²SCAN relaxation, 3 runs (187 atoms): 38 to 51 s each on one H200.", "r²SCAN relaxation, in which at least one calculation stopped for want of memory, 2 runs: 573 to 1,548 s each on 16 vCPUs (AMD EPYC, Intel Xeon).", "r²SCAN relaxation, 2 runs (188 atoms): 1,562 to 2,070 s each on 32 vCPUs (Intel Xeon).", "r²SCAN single point, with a search for lower electronic states, in the DFT code (188 atoms): 3,697 s on 32 vCPUs (Intel Xeon).", "PBEsol single point, with a search for lower electronic states, in the DFT code (187 atoms): 51 s on one H100.", "PBEsol single point, with a search for lower electronic states, in the DFT code (188 atoms): 2,279 s on 32 vCPUs (AMD EPYC).", "RPBE single point, with a search for lower electronic states, in the DFT code (188 atoms): 2,589 s on 32 vCPUs (AMD EPYC)."]}